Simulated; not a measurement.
{"formula": "MgZnSe2", "space_group": "R3m", "property": "point defect", "of": {"defect": "Nd on Zn's site"}, "method": {"name": "HSE06 supercell at one k-point, with the atoms held where r²SCAN+rVV10 left them after a search in PBEsol, and corrected for its size, with the 4f electrons of Nd held in the core, as many as Nd³⁺ has", "program": "VASP 6.6.1, with our DFT code for the band gap and the permittivities, and pydefect 0.10.1 for the correction", "known_error": "This sort of defect wasn't checked systematically, but donors' levels deeper than 0.1 eV were 0.3 eV from measured ones on average, and anion vacancies' 0.5 eV; any level at which the 4f shell of Nd gains or loses an electron is missing, and so is any charge that needs one."}, "notes": ["Charges from +1 to −1 were calculated, in a supercell of 48 atoms whose images lie 10.8 Å apart. There, at one mean-value k-point, away from Γ, VASP relaxed eleven defect structures with PBEsol, and then, with r²SCAN+rVV10, the best at each charge that the defect held. A relaxation stops, often at its first step in the second functional, once it is predicted to gain under 4 meV more in the first or 8 meV in the second, and that gain is counted. One that runs out of steps may have up to 50 meV left. The size correction (after Kumagai and Oba) uses a static permittivity of 7.7 to 8.2 by axis.", "Only the nearest neighbours are listed, so longer bonds may be left out.", "The remaining notes are on the crystal's structure and ground state.", "The gap in r²SCAN+rVV10 is typically 20 to 30% too narrow, by our tests."], "caution": "Some of these results are doubtful; see the notes after them.", "values": {"host_band_gap_eV": 2.77, "stable_charges": [1, 0], "transition_levels": [{"charges": "+1/0", "above_valence_band_eV": 2.73, "below_conduction_band_eV": 0.04, "kind": "shallow donor"}]}, "structure": {"cell": {"a": 4.084, "c": 20.106}, "sites": [["Mg", "3a", 0, 0, 0], ["Zn", "3a", 0, 0, 0.5001], ["Se", "3a", 0, 0, 0.1279], ["Se", "3a", 0, 0, 0.6216]], "relaxed_in": "r²SCAN+rVV10", "starting_structure": "a calculated one from the Alexandria database"}, "ground_state": {"method": "r²SCAN+rVV10", "program": "our DFT code", "energy_above_hull_meV_per_atom": 32, "magnetic_order": "none"}, "notes_on_the_results": {"notes": ["VASP then ran HSE06 on three of the defect's structures and on the perfect cell, with the atoms held. Those are the states that were stable in r²SCAN or might become so, and the hybrid hasn't tested any other charge. The valence-band top is the perfect cell's highest level, moved by r²SCAN's step from its k-point to the true top, and the gap of 2.8 eV is HSE06's by our DFT code.", "As the Fermi level rises through the gap, the defect's charge goes from +1 to 0. (+1/0) is shallow: no deeper state of its electron was found, and a hydrogen-like model with a calculated band mass of 0.17 free-electron masses binds it by roughly 0.035 eV. No negative state was found to be stable in the gap (though the crossing (+1/−1) lies only 0.31 eV inside the conduction band).", "Counting from the valence-band top, the study from r²SCAN+rVV10's energies, in the same gap, has (+1/0) shallow, about 0.035 eV from the conduction-band bottom by a hydrogen-like model.", "At a charge of +1, it has 4 Se at 2.78 to 2.81 Å, where Zn had 4 Se at 2.44 to 2.48 Å.", "The 4f electrons of Nd are held in the core, so any band edge, level or trapping that they would bring is left out. At a charge of −1 the extra electrons spread widely from each of the search's usual starting structures that settled in PBEsol, whose conduction band lies too low. So four distorted starting structures were relaxed again at a k-point where that band lies 0.53 eV higher. The lowest structure that kept those electrons localised was relaxed in r²SCAN+rVV10 at the usual k-point, and kept them there too.", "A shallow level's depth isn't the hybrid's own, since the model takes its mass and permittivity from the study in r²SCAN. HSE06 often makes so wide a gap too narrow, by a few tenths of an eV or, in the widest, by over 2 eV, so levels may lie further from one edge or both than is given, and one just inside the true gap may be missed.", "The remaining notes are on the crystal's structure and ground state.", "Another structure of this formula, one from Alexandria in space group Pna2_1, lies 8 meV per atom below the crystal."]}, "run_times": {"this_property": ["Our DFT code, r²SCAN single point, 2 runs (4 atoms): 5 s (108 k-points) and 8 s (500 k-points) on 4 vCPUs (AMD EPYC).", "Our DFT code, r²SCAN single point with band energies, 2 runs (4 atoms, 108 k-points): 4 s (bands at 3 k-points) and 6 s (bands at 68 k-points) on 4 vCPUs (AMD EPYC).", "Our DFT code, HSE06 single point (4 atoms, 108 k-points): 12 s on 16 vCPUs (AMD EPYC).", "Our DFT code, r²SCAN single point with band energies (4 atoms, 196 k-points, bands at 4 k-points): 4 s on 4 vCPUs (AMD EPYC).", "Our DFT code, r²SCAN DFPT Γ-point phonons, permittivity and Born charges with their ground state (4 atoms, 196 k-points, further k-points of its own for the field's response): 30 s on 4 vCPUs (AMD EPYC).", "pydefect, finite-size charge corrections, 14 runs: 2 to 3 s each on 4 vCPUs (AMD EPYC), summing to 30 s.", "Its runs, timed or not, include those on the perfect crystal, and the semilocal search for the defect's structures."]}}